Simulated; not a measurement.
{"formula": "CaIn2ZrO6", "space_group": "R3", "property": "piezoelectric response", "method": {"name": "r²SCAN, from the Berry phases and stresses of strained cells, the Born charges and the vibrations at Γ, at 0 K", "program": "dft", "known_error": "In our tests of r²SCAN on three crystals like wurtzite, d₃₃ was 2 to 20% from the measured one, and a soft crystal's coefficients, or those whose electrons' and atoms' parts largely cancel, can be much further off."}, "notes": ["The coefficients are the independent ones of one domain, in Voigt's notation, with x along a and y in the plane of a and b. e is for a held strain, and d for a free crystal. Both change sign in the inverted crystal.", "The remaining notes are on the crystal's structure and ground state.", "The gap in r²SCAN is typically 20 to 30% too narrow, by our tests."], "caution": "Some of these results are doubtful; see the notes after them.", "values": {"largest_longitudinal_e_C_per_m2": 0.31, "largest_longitudinal_d_pC_per_N": 2.8, "largest_shear_d_pC_per_N": 6.2, "size_of_hydrostatic_d_pC_per_N": 1.4, "largest_longitudinal_g_mV_m_per_N": 22.9, "largest_thickness_coupling_k2_percent": 0.3, "largest_shear_thickness_coupling_k2_percent": 1.4, "largest_clamped_film_e31f_C_per_m2": 0.6, "largest_harvesting_figure_GPa": 3.0, "e_C_per_m2": {"e11": -0.3, "e14": 0.21, "e15": -0.1, "e22": 0.0, "e31": 0.18, "e33": 0.24}, "d_pC_per_N": {"d11": -2.7, "d14": 4.3, "d15": -1.2, "d22": -0.3, "d31": 0.2, "d33": 1.0}, "elastic_constants_GPa": {"C11": 267, "C12": 144, "C13": 104, "C33": 203, "C44": 59.9, "C14": 7.4, "C15": 6.4}}, "structure": {"cell": {"a": 5.564, "c": 14.743}, "sites": [["Ca", "3a", 0, 0, 0], ["In", "3a", 0, 0, 0.2178], ["In", "3a", 0, 0, 0.7195], ["Zr", "3a", 0, 0, 0.5087], ["O", "9b", 0.0051, 0.3155, 0.1171], ["O", "9b", 0.0658, 0.6928, 0.2772]], "relaxed_in": "r²SCAN", "starting_structure": "a calculated one from the Alexandria database"}, "ground_state": {"method": "r²SCAN", "program": "dft", "energy_above_hull_meV_per_atom": 62, "magnetic_order": "none"}, "notes_on_the_results": {"notes": ["The longitudinal e is largest in size along a, at −0.31 C/m². Of that, −0.16 comes from the electrons with the atoms held, and −0.15 from the atoms' shifts, to which the vibration at 409 cm⁻¹ (91% O, by kinetic energy) gives −0.28.", "A plate's most nearly longitudinal thickness vibration has a coupling k² of up to 0.3%, with the plate's normal along (x, y, z) = (−1.00, 0.00, 0.03). Along it, the static permittivity with the cell held is 13.2, and the stiffness against stretching is 266 GPa. A shear thickness vibration's k² is up to 1.4%, with the normal along (x, y, z) = (0.76, 0.37, 0.53). Its motion is along (x, y, z) = (−0.48, 0.86, 0.17), with an e of 0.30 C/m² in size and a stiffness at zero field of 53.0 GPa. The static permittivity along that normal is 13.7.", "In a film that its substrate holds in the plane, the transverse coefficient e₃₁,f, which is the charge on its faces for a stretch in the plane, is up to 0.60 C/m² in size, with the film's normal along (x, y, z) = (−0.45, 0.85, 0.27). With that normal, e₃₁,f is +0.60 C/m² for a stretch along (x, y, z) = (0.72, 0.53, −0.46), against +0.09 for one across that. Of the +0.60, +0.23 comes from the electrons with the atoms held, and +0.37 from the atoms' shifts, to which the vibration at 300 cm⁻¹ (80% O, by kinetic energy) gives +0.35. The harvesting figure e₃₁,f²/ε is up to 3.0 GPa, with the normal along (x, y, z) = (−0.46, 0.85, 0.26), where the film's relative permittivity is 13.4.", "In size, the largest longitudinal d is 2.8 pC/N, along (x, y, z) = (−0.46, 0.88, 0.11). The largest voltage coefficient g of a plate with electrodes on its faces, which is d over the free crystal's permittivity, both along its normal, is 22.9 mV m/N, along (x, y, z) = (−0.46, 0.88, 0.11). The largest shear coefficient of any cut is 6.2 pC/N in size, with the field along (x, y, z) = (0.00, −0.95, 0.31), and the shear in a plane that contains the field. The hydrostatic coefficient, which is the polarisation that an equal pressure on all sides gives, is 1.4 pC/N in size. For a field along the polar axis, in whichever sense gives the larger result, the least of the three principal strain coefficients is 0.2 pC/N. That is no further from zero than its error of 0.8 pC/N, so its sign isn't settled."]}, "run_times": {"this_property": ["r²SCAN DFPT Γ-point phonons, permittivity and Born charges with their ground state (10 atoms, 4×4×4 k-mesh, further k-points of its own for the field's response): 30 s on 16 vCPUs (Intel Xeon).", "r²SCAN single point with Berry-phase polarisation, 5 runs (10 atoms, 5×5×5 k-mesh): 23 to 43 s each on 4 vCPUs (Intel Xeon), summing to 2.6 min.", "Together these used 18 vCPU-minutes."]}}